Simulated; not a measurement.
{"formula": "YMg3Al8", "space_group": "P3m1", "property": "relaxed structure and formation energy", "method": {"name": "r²SCAN", "program": "dft", "known_error": "On alloys and other crystals with few anions or none in our tests, it missed measured formation enthalpies by 0.05 eV per atom and volumes by 1.5% on average. Its competing phases and elements may have used one too. Put on one zero, their energies agreed within 0.13 meV per atom in nine of ten, but about one magnetic run in fifty ended in another state."}, "notes": ["A learned potential took the relaxation's first steps, and DFT finished it. No distortion of lower symmetry was looked for, except any that an order of spins or orbitals brings, so the crystal may be unstable against one.", "The hull is built from a list of measured and predicted phases of these elements, in the same method. Most of those were relaxed by a learned potential and then loosely by DFT, which in a few left the potential's cell as it was.", "In our tests the cohesive energies of 22 transition metals missed by 0.4 eV per atom on average, and a compound carries its elements' errors in proportion.", "The states at the Fermi level are averaged over about 0.1 eV.", "A label such as Mg1 counts that element's sites, in the structure's order.", "The formation energy is relative to hcp Y (ferromagnetic in r²SCAN, unlike the real metal; the moments lower it by about 40 meV per atom), hcp Mg and fcc Al.", "Our list of phases has no other structure of this formula, so none was compared."], "structure": {"cell": {"a": 5.482, "c": 8.667}, "sites": [["Y", "1a", 0, 0, 0], ["Mg", "1a", 0, 0, 0.377], ["Mg", "1b", "1/3", "2/3", 0.5005], ["Mg", "1b", "1/3", "2/3", 0.8662], ["Al", "1c", "2/3", "1/3", 0.4408], ["Al", "1c", "2/3", "1/3", 0.9359], ["Al", "3d", 0.496, 0.504, 0.187], ["Al", "3d", 0.8378, 0.1622, 0.6849]], "relaxed_in": "r²SCAN", "before_relaxation": {"source": "a calculated one from the Alexandria database", "space_group": "P3m1", "cell": {"a": 5.508, "c": 8.752}, "sites": [["Y", "1a", 0, 0, 0], ["Mg", "1a", 0, 0, 0.3752], ["Mg", "1b", "1/3", "2/3", 0.4986], ["Mg", "1b", "1/3", "2/3", 0.8653], ["Al", "1c", "2/3", "1/3", 0.4395], ["Al", "1c", "2/3", "1/3", 0.9349], ["Al", "3d", 0.4961, 0.5039, 0.1845], ["Al", "3d", 0.8375, 0.1625, 0.6838]]}}, "values": {"formation_energy_eV_per_atom": -0.16, "energy_above_hull_meV_per_atom": 5, "cohesive_energy_eV_per_atom": 3.33, "band_gap_eV": 0.0, "states_at_fermi_level_per_eV_per_atom": 0.31, "unenhanced_sommerfeld_coefficient_mJ_per_K2_per_mol_of_atoms": 0.72, "density_g_per_cm3": 2.78, "volume_Å3_per_atom": 18.8, "magnetic_order": "none", "dimensions_of_bonding": 3, "is_polar": true, "nearest_neighbours_Å": {"Al–Al": 2.67, "Mg–Al": 3.08, "Y–Al": 3.14}, "neighbours": {"Y": "12 Al (3 at 3.14, 6 at 3.18 and 3 at 3.21 Å) and 4 Mg (1 at 3.27 and 3 at 3.37 Å)", "Mg1": "12 Al (3 at 3.08, 6 at 3.20 and 3 at 3.21 Å), 1 Y at 3.27 Å and 3 Mg at 3.34 Å", "Mg2": "12 Al (3 at 3.13, 6 at 3.17 and 3 at 3.21 Å) and 4 Mg (1 at 3.17 and 3 at 3.34 Å)", "Mg3": "12 Al (6 at 3.16, 3 at 3.18 and 3 at 3.22 Å), 1 Mg at 3.17 Å and 3 Y at 3.37 Å", "Al1": "6 Al (3 at 2.67 and 3 at 2.73 Å) and 6 Mg at 3.21 Å [icosahedron]", "Al2": "6 Al (3 at 2.71 and 3 at 2.72 Å), 3 Y at 3.21 Å and 3 Mg at 3.22 Å [icosahedron]", "Al3": "6 Al at 2.67 to 2.81 Å, 4 Mg (1 at 3.13, 1 at 3.18 and 2 at 3.20 Å) and 2 Y at 3.18 Å [icosahedron]", "Al4": "6 Al (3 at 2.67, 1 at 2.72 and 2 at 2.81 Å), 5 Mg (1 at 3.08, 2 at 3.16 and 2 at 3.17 Å) and 1 Y at 3.14 Å [icosahedron]"}, "lowest_mixture_of_other_formulas": [{"formula": "MgAl2", "space_group": "P6_3/mmc", "share_of_atoms": 0.562, "formation_energy_eV_per_atom": -0.012, "structure_is_from": "the Materials Project"}, {"formula": "YAl3", "space_group": "P6_3/mmc", "share_of_atoms": 0.333, "formation_energy_eV_per_atom": -0.468, "structure_is_from": "the Materials Project"}, {"formula": "Mg3Al2", "space_group": "P4_132", "share_of_atoms": 0.104, "formation_energy_eV_per_atom": -0.018, "structure_is_from": "OQMD"}], "energy_above_that_mixture_meV_per_atom": 5}, "notes_on_the_results": {"notes": ["The relaxed crystal is itself among the listed phases, one from Alexandria.", "No moments survive from a start with parallel spins."]}, "run_times": {"relaxation_and_ground_state": ["The learned potential PET-MAD, first guess at the structure, which DFT may not use (12 atoms): 9 s on 4 vCPUs (Intel Xeon).", "r²SCAN single point, 4 runs (12 atoms): from 14 s (196 k-points, light settings) to 29 s (196 k-points, spin-polarised, light settings) on 4 vCPUs (AMD EPYC), summing to 88 s.", "r²SCAN relaxation (12 atoms, 240 k-points, 5 steps): 11 s on 16 vCPUs (AMD EPYC).", "r²SCAN single point with band energies (12 atoms, 243 k-points, bands at 139 k-points): 15 s on 16 vCPUs (AMD EPYC).", "Together these used 13 vCPU-minutes."]}}